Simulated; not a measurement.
{"material": "amorphous Si₈₁Zr₁₉ oxynitride with 64% N", "family": "silicate glasses and oxynitrides", "design": {"base": "Si", "second": "Zr", "second_percent": 19, "third": null, "third_percent": 0, "fourth": null, "fourth_percent": 0, "nitrogen": 64}, "nominal_atomic_percent": {"N": 38.55, "O": 21.69, "Si": 32.2, "Zr": 7.55}, "method": "One cell of this glass, which learned potentials quenched from the melt and DFT then relaxed. One cell's values scatter about the glass's. Springs kept the hot anions from pairing. So fast a quench leaves more disorder than a real glass has, and the composition may really crystallise or unmix. VASP then calculated the cells in r²SCAN+rVV10 at one k-point, without spin. A cell counts as relaxed if no force is over 0.15 eV/Å. A learned potential proposes how the ions follow a strain or a field, and directions in which it slides are pinned. That can leave one cell's modulus a fifth too high. The moduli are Voigt's averages, an upper bound. Neighbours are counted within 1.32 times the cation's usual distance to its three nearest anions, and their means are over the cations. The mean bond length averages each kind of bond's median. The formation energy is from the elements' crystals and molecules, whose runs had their own cutoff and k-meshes, with no correction. The electrons' responses are plain r²SCAN's. The spectrum is of independent electrons on a finer mesh, with the empty bands raised by HSE06's shift. Tauc's line is fitted where α is 30,000 to 200,000 per cm, and no gap is given where it ends well below the cells' lowest transitions. The index is at 633 nm, from ε∞ in a finite field, with that spectrum's dispersion.", "check_against_measurements": {"summary": "Against measurements on dense films and bulk glasses of oxides and oxynitrides, this method's mean error, and its root-mean-square error in a change, were: density 1% low and 5% (45 cases); Young's modulus 18% low and 21% (29 cases); index 1% high and 3% (34 cases); dielectric constant κ 3% low and 37% (76 cases); Tauc gap 13% low and 23% (31 cases, and 1 with no value). Over amorphous materials of all sorts, they were 1% high and 2% for 50 bond lengths, and 1% high and 13% for 53 coordination numbers. No formation energy or thermal conductivity was compared.", "properties": {"density": {"bar": "met", "least_change_taken_as_resolved": "12%"}, "Young's modulus": {"bar": "missed, with an error in a change of 21% (23% among films), against a bar of 11% and 64% for predicting no change", "least_change_taken_as_resolved": "26%"}, "refractive index": {"bar": "missed, with an error in a change of 4.1% among films, against a bar of 3.5% and 19% for predicting no change", "least_change_taken_as_resolved": "7%"}, "dielectric constant κ": {"bar": "missed, with an error in a change of 37% (45% among films), against a bar of 15% and 90% for predicting no change", "least_change_taken_as_resolved": "45%"}, "Tauc gap": {"bar": "missed, with an error in a change of 23%, against a bar of 9% and 39% for predicting no change", "least_change_taken_as_resolved": "26%"}, "mean bond length": {"bar": "missed, with an error in a change of 2.7% among films, against a bar of 2% and 22% for predicting no change", "least_change_taken_as_resolved": "4%"}, "mean coordination number": {"bar": "missed, with an error in a change of 13% (15% among films), against a bar of 10% and 69% for predicting no change", "least_change_taken_as_resolved": "17%"}}}, "atoms_in_the_cell": {"N": 40, "O": 22, "Si": 33, "Zr": 8}, "density_g_per_cm3": 3.532, "youngs_modulus_gpa": 186.107, "mean_coordination": 4.415, "mean_bond_length_angstrom": 1.848, "formation_energy_ev_per_atom": -1.817, "bulk_modulus_gpa": 139.857, "shear_modulus_gpa": 72.799, "failures": [], "structure_from_the_learned_potential": {"cubic_cell_side_angstrom": 10.648, "positions_angstrom": {"N": [[6.633, 1.822, 6.254], [9.504, 4.675, 8.187], [5.586, 0.161, 8.482], [8.575, 2.398, 0.778], [0.452, 6.205, 10.133], [9.888, 6.696, 2.74], [2.93, 10.218, 7.489], [2.702, 8.748, 4.86], [5.033, 10.191, 5.263], [5.87, 5.933, 9.511], [1.818, 4.583, 8.092], [7.139, 8.01, 7.926], [0.896, 2.681, 1.56], [3.851, 5.825, 6.7], [7.188, 10.168, 1.653], [1.723, 7.858, 7.287], [7.383, 1.603, 3.681], [9.254, 7.52, 9.433], [8.052, 4.548, 3.002], [8.689, 3.521, 5.541], [0.163, 10.47, 8.013], [7.763, 7.489, 1.983], [9.189, 0.709, 5.762], [3.771, 9.695, 10.249], [2.558, 4.598, 0.169], [4.57, 8.239, 8.03], [8.666, 5.202, 0.344], [5.716, 1.614, 1.369], [8.3, 10.183, 9.53], [1.396, 8.91, 9.803], [9.466, 9.67, 3.327], [2.996, 1.824, 0.023], [0.467, 3.115, 9.8], [0.18, 4.51, 3.75], [6.449, 8.504, 10.322], [3.056, 6.75, 9.428], [10.541, 0.63, 0.192], [6.665, 4.364, 7.195], [3.944, 3.074, 6.332], [7.965, 8.957, 5.641]], "O": [[9.969, 2.315, 3.535], [2.367, 8.761, 1.479], [6.889, 3.373, 9.609], [6.12, 6.959, 5.686], [4.145, 3.533, 1.922], [9.246, 1.624, 8.419], [4.06, 7.116, 1.015], [4.745, 2.067, 4.051], [5.266, 8.812, 2.464], [10.212, 8.624, 1.009], [0.76, 6.72, 5.031], [3.49, 0.633, 2.24], [5.676, 4.347, 4.889], [0.434, 2.539, 6.97], [6.329, 4.395, 1.155], [1.974, 6.418, 2.776], [0.107, 9.169, 5.632], [2.213, 2.928, 4.004], [2.653, 0.819, 5.215], [4.419, 6.259, 3.889], [4.436, 3.965, 8.702], [8.504, 6.195, 6.238]], "Si": [[10.174, 1.171, 7.115], [1.886, 3.091, 0.181], [10.254, 2.313, 0.406], [8.364, 4.67, 6.819], [4.2, 9.866, 8.596], [1.885, 5.535, 9.602], [9.768, 0.31, 9.336], [0.6, 6.114, 3.533], [5.835, 7.518, 8.949], [7.677, 3.802, 0.333], [9.34, 8.259, 2.357], [9.512, 5.788, 9.597], [4.995, 5.886, 5.328], [3.045, 8.157, 0.004], [8.022, 1.917, 5.301], [6.586, 8.57, 1.438], [3.379, 10.096, 5.739], [3.352, 2.233, 4.915], [0.829, 3.057, 3.196], [4.052, 1.959, 1.352], [7.515, 7.496, 6.321], [1.507, 9.404, 8.109], [9.272, 3.883, 3.966], [5.725, 3.236, 6.202], [0.067, 7.892, 10.284], [8.519, 5.894, 2.009], [3.381, 4.295, 7.416], [7.965, 8.572, 9.318], [1.317, 8.087, 5.637], [9.343, 9.713, 5.053], [0.334, 3.662, 8.184], [3.27, 7.161, 7.727], [6.018, 4.464, 8.732]], "Zr": [[6.48, 0.368, 10.331], [5.532, 0.193, 3.145], [3.396, 7.775, 3.079], [8.695, 0.733, 2.302], [4.442, 5.257, 0.426], [6.498, 10.373, 6.641], [6.127, 3.327, 2.91], [2.022, 10.647, 0.642]]}}, "structure_relaxed_by_dft": {"cubic_cell_side_angstrom": 10.649, "positions_angstrom": {"N": [[6.629, 1.823, 6.241], [9.501, 4.679, 8.19], [5.602, 0.153, 8.475], [8.573, 2.391, 0.768], [0.462, 6.215, 10.129], [9.888, 6.696, 2.745], [2.926, 10.22, 7.49], [2.704, 8.745, 4.862], [5.046, 10.181, 5.278], [5.881, 5.922, 9.514], [1.815, 4.586, 8.095], [7.145, 7.995, 7.936], [0.876, 2.723, 1.555], [3.846, 5.825, 6.692], [7.178, 10.157, 1.673], [1.722, 7.865, 7.284], [7.389, 1.607, 3.668], [9.254, 7.524, 9.459], [8.054, 4.542, 3.0], [8.686, 3.525, 5.542], [0.156, 10.482, 8.02], [7.756, 7.478, 1.987], [9.189, 0.711, 5.758], [3.784, 9.701, 10.244], [2.581, 4.594, 0.162], [4.568, 8.234, 8.035], [8.673, 5.195, 0.347], [5.712, 1.602, 1.35], [8.297, 10.183, 9.548], [1.392, 8.923, 9.8], [9.455, 9.669, 3.332], [2.986, 1.819, 0.033], [0.466, 3.134, 9.804], [0.19, 4.514, 3.766], [6.444, 8.502, 10.326], [3.061, 6.755, 9.428], [10.547, 0.64, 0.193], [6.668, 4.358, 7.196], [3.938, 3.074, 6.322], [7.965, 8.965, 5.652]], "O": [[9.967, 2.321, 3.53], [2.378, 8.744, 1.47], [6.875, 3.361, 9.618], [6.115, 6.968, 5.693], [4.153, 3.531, 1.927], [9.231, 1.625, 8.419], [4.096, 7.121, 1.0], [4.749, 2.066, 4.049], [5.252, 8.804, 2.469], [10.211, 8.629, 1.017], [0.759, 6.735, 5.022], [3.491, 0.628, 2.244], [5.679, 4.358, 4.891], [0.424, 2.545, 6.973], [6.332, 4.382, 1.159], [1.98, 6.418, 2.763], [0.116, 9.191, 5.634], [2.213, 2.915, 3.99], [2.657, 0.81, 5.207], [4.43, 6.26, 3.876], [4.432, 3.962, 8.693], [8.501, 6.196, 6.233]], "Si": [[10.166, 1.174, 7.116], [1.887, 3.1, 0.185], [10.249, 2.325, 0.401], [8.362, 4.67, 6.819], [4.207, 9.865, 8.584], [1.895, 5.534, 9.605], [9.756, 0.313, 9.346], [0.608, 6.116, 3.528], [5.834, 7.507, 8.954], [7.68, 3.796, 0.332], [9.331, 8.257, 2.362], [9.517, 5.795, 9.605], [4.991, 5.894, 5.328], [3.071, 8.151, 10.645], [8.021, 1.922, 5.29], [6.578, 8.56, 1.445], [3.389, 10.093, 5.74], [3.352, 2.227, 4.907], [0.826, 3.064, 3.195], [4.058, 1.958, 1.348], [7.515, 7.5, 6.326], [1.496, 9.41, 8.103], [9.277, 3.897, 3.974], [5.72, 3.237, 6.203], [0.072, 7.899, 10.293], [8.522, 5.889, 2.012], [3.372, 4.291, 7.41], [7.961, 8.572, 9.328], [1.317, 8.096, 5.639], [9.342, 9.715, 5.057], [0.327, 3.673, 8.188], [3.267, 7.163, 7.721], [6.019, 4.454, 8.731]], "Zr": [[6.457, 0.353, 10.347], [5.523, 0.186, 3.144], [3.397, 7.781, 3.088], [8.698, 0.731, 2.303], [4.457, 5.254, 0.435], [6.521, 10.392, 6.642], [6.121, 3.338, 2.932], [2.036, 10.639, 0.633]]}}, "run_times": ["melt and quench on the learned potential PET-MAD-S 1.6 (with VASP's single points, to correct its pressure), 6 runs (98 to 103 atoms): 3,324 to 7,397 s each on 4 vCPUs (AMD EPYC, Intel Xeon).", "r²SCAN+rVV10 relaxation in VASP, 6 runs (98 to 103 atoms): 235 to 443 s each on 16 vCPUs (AMD EPYC, Intel Xeon).", "r²SCAN response to a field in VASP, 4 runs (98 to 103 atoms): 933 to 1,593 s each on 16 vCPUs (AMD EPYC).", "r²SCAN+rVV10 force constants in VASP, 4 runs (98 to 103 atoms): 366 to 586 s each on 16 vCPUs (AMD EPYC, Intel Xeon).", "r²SCAN+rVV10 elastic constants in VASP, 6 runs (98 to 103 atoms): 565 to 1,514 s each on 16 vCPUs (AMD EPYC, Intel Xeon).", "HSE06 levels in VASP, 4 runs (98 to 103 atoms): 94 to 191 s each on 16 vCPUs (Intel Xeon).", "r²SCAN optical spectrum in VASP, 4 runs (98 to 103 atoms): 366 to 801 s each on 16 vCPUs (AMD EPYC, Intel Xeon)."]}